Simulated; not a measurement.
{"title": "H* + H* → H₂(g), at two bonded surface atoms (In–H and N–H) on InN(10-10)", "sort": "recombinative desorption", "process": "epitaxy on InN from the vapour, or its doping, pretreatment or contamination", "equation": "H* + H* → H₂(g)", "surface": "InN(10-10): the unreconstructed m-plane. It is clean but for the reacting site. The site is two bonded surface atoms (In and N), which each bear H. In the equation, * marks a group on the surface.", "series": [{"series": "recombinative desorption, as the crystal changes (reaction: H* + H* → H₂(g); face: (10-10); cover of the other sites: none; site: two bonded surface atoms)", "what_changes": "the crystal", "here": "InN, at two bonded surface atoms (In–H and N–H)"}, {"series": "recombinative desorption, as the reaction changes (crystal: InN; face: (10-10); cover of the other sites: none; site: two bonded surface atoms)", "what_changes": "the reaction", "here": "H* + H* → H₂(g), at two bonded surface atoms (In–H and N–H)"}, {"series": "recombinative desorption, as the face changes (reaction: H* + H* → H₂(g); crystal: InN; cover of the other sites: none; at two bonded surface atoms (In–H and N–H))", "what_changes": "the face", "here": "(10-10)"}, {"series": "recombinative desorption, as the site changes (reaction: H* + H* → H₂(g); crystal: InN; face: (10-10); cover of the other sites: none)", "what_changes": "the site", "here": "at two bonded surface atoms (In–H and N–H)"}], "method": {"slab": "The slab has 6 atomic layers, and was built at the bulk's r²SCAN+rVV10 lattice constants. Its lowest two layers are held, as is the underside's ending of H. The top's reconstruction and cover were chosen, and weren't tested against others. For this record DFT relaxed all but the 48 held atoms of the slab's 114 (In₄₈N₄₈H₁₈), in a periodic cell of 14.15 by 11.41 Å at 90° (1.61 nm²) that is 25 Å high.", "dft": "Plane-wave PAW DFT in our DFT code, with a cutoff of 510 eV (around which the plane waves fade out), a 2×2 mesh of k-points shifted from Γ by 0.5 and 0.5 of a step, Gaussian smearing of 0.02 eV and a dipole correction. Each gas is one molecule in a box, at the same cutoff. Structures were converged on r²SCAN+rVV10's own forces, to 0.03 eV/Å unless a doubt says otherwise, by our optimiser, in which a learned potential only chooses the next point. Each energy is then a single point with a search for lower electronic states, magnetic ones included. The values in HSE06-D3(BJ), rev-vdW-DF2 and RPBE are such single points on r²SCAN+rVV10's structures, and not those methods' own minima or saddles. RPBE has no dispersion term, so can put a state that dispersion binds, as it does a large adsorbed molecule, far too high.", "search": "Paths were searched with the potential PET-MAD (PET-MAD-S 1.6, learned from r²SCAN without spin), with D3(BJ) added. From 1 choice of reacting atoms it relaxed 95 poses with the bonds half made, tried to climb from 1 of them to saddles, and drove the bonds from 10 other starts, and found 11 paths, repeats included. One of the lowest paths was then tried in DFT. Each saddle has a negative curvature in DFT, and was followed down on both sides. A lower path, or another reaction altogether, may exist.", "zero_point_terms": "They are harmonic, from the vibrations of 8 atoms at and around the reacting bonds, with all the others held. Each is for r²SCAN+rVV10's own states, and needn't suit a method whose value is between others.", "warnings": "The optimiser's points go through the program's interface for dynamics, which can warn of a trajectory's energy whenever the search jumps to an unrelated structure. A real change of electronic state at a given structure shows against its single point, and is then listed as a doubt."}, "known_errors": ["This sort of step missed our check against measurements. Against 6 measured barriers to the desorption of H₂ from Si, Ge and diamond, and of HCl and HBr from Ge, with zero-point terms added and the lowest of our mechanisms for each, r²SCAN+rVV10 was off by 0.33 eV on average (15% of their mean size), and too high in 4. On the same structures the error was 0.34 eV (15%) in HSE06-D3(BJ), 0.43 eV (19%) in rev-vdW-DF2, 0.49 eV (21%) in RPBE. Of 8 differences over 0.3 eV between those cases, r²SCAN+rVV10 had the right sign in 8, and was off by 0.63 eV (39%) on average. Most of the references rest on desorption peaks with an assumed prefactor, and are uncertain by about 15%. The largest misses, on diamond, are each for one mechanism. ", "In 94 random steps of this kind, a second search with two to four times the tries found a path more than 0.1 eV lower, or one with no barrier, in 6, where barriers averaged 1.0 eV. Six slower ones hadn't ended, and neither search can find a mechanism that wasn't among its routes.", "On our structures, mostly of non-metals, VASP's single points repeated 133 of r²SCAN+rVV10's barriers to 0.008 eV on average (1% of their mean size), and 159 reaction energies to 0.012 eV (1%). A finer k-mesh moved such values by under 0.01 eV on average (under 1%), and by 0.17 eV at most.", "Energies are electronic ones, extrapolated to no smearing, with no zero-point, thermal or entropy terms and no spin–orbit coupling. They hold for this slab and coverage, and the slab's size wasn't varied for this case."], "reacting_bonds": {"site_and_mechanism": "the two groups join and leave", "bonds_to_form": ["H113–H114"], "bonds_to_break": ["In2–H113", "N6–H114"]}, "outcome": "One saddle was found on the path.", "values": [{"quantity": "barrier", "definition": "The energy of the saddle less that of the surface before the step.", "eV": {"r²SCAN+rVV10": 2.44, "HSE06-D3(BJ)": 2.53, "rev-vdW-DF2": 2.33, "RPBE": 2.35}, "agreement": "The slab's 3 methods with dispersion span 0.20 eV, or 8% of r²SCAN+rVV10's value.", "zero_point_term_to_add_eV": {"r²SCAN+rVV10": -0.14}}, {"quantity": "reverse barrier", "definition": "The energy of the saddle less that of the path's end.", "eV": {"r²SCAN+rVV10": 0.62, "HSE06-D3(BJ)": 0.59, "rev-vdW-DF2": 0.66, "RPBE": 0.69}, "agreement": "The slab's 3 methods with dispersion span 0.07 eV, or 11% of r²SCAN+rVV10's value.", "zero_point_term_to_add_eV": {"r²SCAN+rVV10": -0.03}}, {"quantity": "reaction energy", "definition": "The energy of the products apart less that of the surface before the step. It's negative where the step releases energy. The surface after is the lowest of 2 relaxed forms.", "eV": {"r²SCAN+rVV10": 1.98, "HSE06-D3(BJ)": 2.11, "rev-vdW-DF2": 1.76, "RPBE": 1.62}, "agreement": "The slab's 3 methods with dispersion agree on the sign, and span 0.35 eV, or 18% of r²SCAN+rVV10's value. RPBE, without dispersion, has the same sign as r²SCAN+rVV10.", "zero_point_term_to_add_eV": {"r²SCAN+rVV10": -0.2}}, {"quantity": "reaction energy before anything leaves", "definition": "The energy of the path's end less that of the surface before the step.", "eV": {"r²SCAN+rVV10": 1.83, "HSE06-D3(BJ)": 1.93, "rev-vdW-DF2": 1.66, "RPBE": 1.66}, "agreement": "The slab's 3 methods with dispersion agree on the sign, and span 0.27 eV, or 15% of r²SCAN+rVV10's value. RPBE, without dispersion, has the same sign as r²SCAN+rVV10.", "zero_point_term_to_add_eV": {"r²SCAN+rVV10": -0.11}}, {"quantity": "desorption energy of what leaves", "definition": "The energy of the products apart less that of the path's end. It includes the surface's relaxation afterwards, and no barrier to it was searched for.", "eV": {"r²SCAN+rVV10": 0.15, "HSE06-D3(BJ)": 0.17, "rev-vdW-DF2": 0.1, "RPBE": -0.04}, "agreement": "The slab's 3 methods with dispersion agree on the sign, and span 0.07 eV, or 47% of r²SCAN+rVV10's value. RPBE, without dispersion, has the opposite sign to r²SCAN+rVV10.", "zero_point_term_to_add_eV": {"r²SCAN+rVV10": -0.1}}], "rate_constants": {"about": "log₁₀ of rates in s⁻¹ over one saddle at one site, by harmonic transition-state theory. Each takes its method's energies, and r²SCAN+rVV10's quantum vibrations of the atoms that the zero-point terms cover, with those under 50 cm⁻¹ raised to that. The spread is that of the methods with dispersion. It isn't the whole error, since tunnelling, other paths, anharmonic motion and the other atoms' entropy are left out. None is given where a barrier is too low for the theory, or from a molecule that the method binds by under 3kT. They haven't been checked against measurements, and aren't rates of growth or etching.", "tables": [{"of": "From the surface before the step over the saddle.", "rates": [{"celsius": 400, "log10_per_second": {"r²SCAN+rVV10": -4.1, "HSE06-D3(BJ)": -4.7, "rev-vdW-DF2": -3.2, "RPBE": -3.4}, "spread_in_decades": 1.5}, {"celsius": 550, "log10_per_second": {"r²SCAN+rVV10": -0.9, "HSE06-D3(BJ)": -1.4, "rev-vdW-DF2": -0.2, "RPBE": -0.3}, "spread_in_decades": 1.2}, {"celsius": 700, "log10_per_second": {"r²SCAN+rVV10": 1.3, "HSE06-D3(BJ)": 0.9, "rev-vdW-DF2": 1.9, "RPBE": 1.8}, "spread_in_decades": 1.0}]}]}, "states": {"about": "All of these are r²SCAN+rVV10's, unless a key names another method. An atom's number is its place in the cell, and a bonded neighbour is any atom within about 1.3 times the sum of the covalent radii, which at a saddle can be a mere contact. Energies count from the surface before the step, with any arriving gas far away. An imaginary wavenumber is from DFT's curvature along a direction that the optimiser's model gave, so its size is a lower limit. Stiff vibrations are the harmonic ones above 1300 cm⁻¹, of the atoms around the reacting bonds alone. A slab's gap and edges are those of the whole thin slab at its k-points, surface states and underside included, so they aren't the material's own. Those points omit Γ, so they can overstate even the slab's gap, and serve only to compare states. Where a molecule has no bound empty level, its LUMO is a state of its box. The dipole is the whole cell's, and is positive where its positive end is on top.", "in_order": [{"state": "the surface before the step", "is": "a minimum", "energy_eV": 0.0, "lengths_Å": {"H113–H114": 3.09, "In2–H113": 1.73, "N6–H114": 1.02}, "stiff_vibrations_per_cm": [1780, 3432], "bonded_neighbours_Å": {"In2": "H113 1.73, N23 2.18, N22 2.18, N6 2.20", "N6": "H114 1.02, In26 2.15, In27 2.15, In2 2.20", "H113": "In2 1.73", "H114": "N6 1.02"}, "bader_charges_e": {"In2": 1.43, "N6": -1.42, "H113": -0.35, "H114": 0.34}, "gap_eV": {"r²SCAN+rVV10": 1.22, "HSE06-D3(BJ)": 1.85}, "band_edges_from_the_vacuum_eV": {"r²SCAN+rVV10": {"highest_filled": -5.43, "lowest_empty": -4.21}, "HSE06-D3(BJ)": {"highest_filled": -5.78, "lowest_empty": -3.93}}, "dipole_e_Å": 0.49}, {"state": "the path's start", "is": "a minimum", "energy_eV": 0.0, "lengths_Å": {"H113–H114": 3.09, "In2–H113": 1.73, "N6–H114": 1.02}}, {"state": "the saddle", "is": "a saddle", "energy_eV": 2.44, "lengths_Å": {"H113–H114": 0.91, "In2–H113": 2.18, "N6–H114": 1.55}, "angles_deg": {"In2–H113–H114": 72, "N6–H114–H113": 153}, "imaginary_wavenumber_per_cm": 1105, "stiff_vibrations_per_cm": [1413, 2066], "bonded_neighbours_Å": {"In2": "H114 2.09, H113 2.18, N23 2.11, N22 2.11, N6 2.12", "N6": "In27 2.11, In26 2.11, In2 2.12", "H113": "H114 0.91, In2 2.18", "H114": "H113 0.91, In2 2.09"}, "bader_charges_e": {"In2": 1.53, "N6": -1.47, "H113": -0.32, "H114": 0.26}, "gap_eV": {"r²SCAN+rVV10": 1.18, "HSE06-D3(BJ)": 1.8}, "dipole_e_Å": 0.48}, {"state": "the path's end", "is": "a minimum", "energy_eV": 1.83, "lengths_Å": {"H113–H114": 0.76, "In2–H113": 2.7, "N6–H114": 3.87}, "stiff_vibrations_per_cm": [4135], "bonded_neighbours_Å": {"In2": "N6 2.04, N23 2.12, N22 2.12", "N6": "In2 2.04, In27 2.11, In26 2.11", "H113": "H114 0.76", "H114": "H113 0.76"}, "bader_charges_e": {"In2": 1.46, "N6": -1.45, "H113": 0.06, "H114": -0.07}, "gap_eV": {"r²SCAN+rVV10": 1.19, "HSE06-D3(BJ)": 1.81}, "dipole_e_Å": 0.57}, {"state": "the surface after the step", "is": "a minimum", "bonded_neighbours_Å": {"In2": "N6 2.04, N23 2.12, N22 2.12", "N6": "In2 2.04, In27 2.11, In26 2.11"}, "bader_charges_e": {"In2": 1.42, "N6": -1.45}, "gap_eV": {"r²SCAN+rVV10": 1.18, "HSE06-D3(BJ)": 1.79}, "band_edges_from_the_vacuum_eV": {"r²SCAN+rVV10": {"highest_filled": -5.41, "lowest_empty": -4.24}, "HSE06-D3(BJ)": {"highest_filled": -5.73, "lowest_empty": -3.94}}, "dipole_e_Å": 0.52}, {"state": "the leaving gas", "is": "a molecule of H₂", "lengths_Å": {"H113–H114": 0.74}, "stiff_vibrations_per_cm": [4430], "bonded_neighbours_Å": {"H113": "H114 0.74", "H114": "H113 0.74"}, "bader_charges_e": {"H113": 0.0, "H114": 0.0}, "homo_lumo_gap_eV": {"r²SCAN+rVV10": 10.91, "HSE06-D3(BJ)": 11.48}}]}, "structures": {"about": "Positions in Å of the reacting groups and the atoms that hold them, with the vacuum along +z. The slab is periodic in its plane, so two bonded atoms may be printed a cell apart. The minima and saddles are r²SCAN+rVV10's.", "the path's start": "In2 5.31 2.76 14.98; N6 5.31 4.95 14.75; N22 3.58 2.16 13.80; N23 7.03 2.16 13.80; In26 3.50 5.65 13.82; In27 7.11 5.65 13.82; H113 5.31 2.35 16.66; H114 5.31 5.29 15.71", "the saddle": "In2 5.31 2.87 14.59; N6 5.31 4.98 14.81; N22 3.52 2.11 13.78; N23 7.10 2.11 13.78; In26 3.55 5.67 13.88; In27 7.07 5.67 13.88; H113 5.30 3.49 16.68; H114 5.30 4.24 16.17", "the path's end": "In2 5.31 3.00 14.56; N6 5.31 5.02 14.84; N22 3.54 2.12 13.78; N23 7.07 2.12 13.78; In26 3.54 5.67 13.88; In27 7.07 5.66 13.88; H113 5.31 1.10 16.49; H114 5.31 1.74 16.90"}, "run_times": ["relaxations with the learned potential PET-MAD and D3(BJ) (114 atoms): 34 s on 8 vCPUs (AMD EPYC).", "search for the step's paths with the learned potential PET-MAD and D3(BJ) (114 atoms): 384 s on 16 vCPUs (Intel Xeon).", "r²SCAN+rVV10 relaxation in our DFT code, with the learned potential PET-MAD choosing the steps, 3 runs (112 to 114 atoms): 134 to 171 s each on 16 vCPUs (AMD EPYC, Intel Xeon).", "r²SCAN+rVV10 single point in our DFT code, with a search for lower electronic states, 7 runs (112 to 114 atoms): 142 to 821 s each on 16 vCPUs (AMD EPYC, Intel Xeon).", "r²SCAN+rVV10 search for saddles and their ends in our DFT code, with the learned potential PET-MAD choosing the steps (114 atoms): 724 s on 16 vCPUs (AMD EPYC).", "r²SCAN+rVV10 relaxation of a molecule in our DFT code, with the learned potential PET-MAD choosing the steps (2 atoms): 29 s on 8 vCPUs (Intel Xeon).", "r²SCAN+rVV10 single point of a molecule in our DFT code, with a search for lower electronic states (2 atoms): 63 s on 8 vCPUs (Intel Xeon).", "rev-vdW-DF2 single point of a molecule in our DFT code, with a search for lower electronic states (2 atoms): 10 s on 8 vCPUs (AMD EPYC).", "RPBE single point of a molecule in our DFT code, with a search for lower electronic states (2 atoms): 5 s on 8 vCPUs (AMD EPYC).", "HSE06-D3(BJ) single point of a molecule in our DFT code, with a search for lower electronic states (2 atoms): 10 s on 8 vCPUs (AMD EPYC).", "rev-vdW-DF2 single point in our DFT code, with a search for lower electronic states (114 atoms): 134 s on 16 vCPUs (AMD EPYC).", "RPBE single point in our DFT code, with a search for lower electronic states (114 atoms): 88 s on 16 vCPUs (AMD EPYC).", "HSE06-D3(BJ) single point in our DFT code, with a search for lower electronic states (114 atoms): 1,051 s on 16 vCPUs (AMD EPYC).", "rev-vdW-DF2 single points on 3 structures in our DFT code, with a search for lower electronic states (114 atoms): 351 s on 16 vCPUs (AMD EPYC).", "RPBE single points on 3 structures in our DFT code, with a search for lower electronic states (114 atoms): 321 s on 16 vCPUs (AMD EPYC).", "HSE06-D3(BJ) single points on 3 structures in our DFT code, with a search for lower electronic states (114 atoms): 3,513 s on 16 vCPUs (Intel Xeon).", "r²SCAN+rVV10 force constants by finite differences in our DFT code, 4 runs (112 to 114 atoms): 817 to 1,056 s each on 16 vCPUs (AMD EPYC, Intel Xeon).", "r²SCAN+rVV10 force constants by finite differences in our DFT code (2 atoms): 25 s on 8 vCPUs (AMD EPYC)."]}